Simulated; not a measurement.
{"formula": "Rb3MnCl7", "space_group": "P4/mbm", "property": "relaxed structure and formation energy", "method": {"name": "r²SCAN+U+rVV10 (U = 1.7 eV on Mn)", "program": "dft", "known_error": "On oxides and halides with a U in our tests, it missed measured formation enthalpies by 0.03 eV per atom and volumes by 2% on average. Its competing phases and elements may have used any of our builds. Put on one zero, their energies agreed within 0.13 meV per atom in nine of ten, but about one magnetic run in fifty ended in another state."}, "notes": ["A learned potential took the relaxation's first steps, and DFT finished it. No distortion of lower symmetry was looked for, except any that an order of spins or orbitals brings, so the crystal may be unstable against one.", "The hull is built from a list of measured and predicted phases of these elements, in the same method. Most of those were relaxed by a learned potential and then loosely by DFT, which in a few left the potential's cell as it was.", "The energies of the metals with a U, and of O₂, F₂ and Cl₂, each have a shift that is fitted to measured formation enthalpies.", "A label such as Rb1 counts that element's sites, in the structure's order.", "The formation energy is relative to bcc Rb, Mn's fitted energy and Cl₂'s fitted energy.", "Our list of phases has no other structure of this formula, so none was compared.", "In our tests on five chlorides and bromides, the gap in r²SCAN with a U was up to 1.5 eV too narrow.", "r²SCAN+U+rVV10 can choose the wrong magnetic order, or give one to a crystal that really has none."], "caution": "Some of these results are doubtful; see the notes after them.", "structure": {"cell": {"a": 9.539, "c": 6.813}, "sites": [["Rb", "2a", 0, 0, 0], ["Rb", "4h", 0.1768, 0.6768, 0.5], ["Mn", "2d", 0, 0.5, 0], ["Cl", "2b", 0, 0, 0.5], ["Cl", "4g", 0.1689, 0.6689, 0], ["Cl", "8k", 0.3814, 0.8814, 0.2393]], "relaxed_in": "r²SCAN+U+rVV10 (U = 1.7 eV on Mn)", "before_relaxation": {"source": "a calculated one from the Alexandria database", "space_group": "P4/mbm", "cell": {"a": 9.841, "c": 6.975}, "sites": [["Rb", "2a", 0, 0, 0], ["Rb", "4h", 0.1776, 0.6776, 0.5], ["Mn", "2d", 0, 0.5, 0], ["Cl", "2b", 0, 0, 0.5], ["Cl", "4g", 0.1645, 0.6645, 0], ["Cl", "8k", 0.3846, 0.8846, 0.2335]]}}, "values": {"formation_energy_eV_per_atom": -1.729, "energy_above_hull_meV_per_atom": 44, "band_gap_eV": 0.97, "gap_is_direct": false, "least_direct_gap_eV": 0.99, "density_g_per_cm3": 3.0, "volume_Å3_per_atom": 28.18, "magnetic_order": "ferromagnetic", "kind_of_order_is_decided_in_this_method": false, "net_moment_μB_per_formula_unit": 3.0, "dimensions_of_bonding": 3, "is_polar": false, "nearest_neighbours_Å": {"Mn–Cl": 2.28, "Rb–Cl": 3.28}, "neighbours": {"Rb1": "6 Cl (2 at 3.41 and 4 at 3.55 Å) [RbCl₆ octahedron; 8 more Cl at 4.14 Å]", "Rb2": "10 Cl at 3.28 to 3.51 Å", "Mn": "6 Cl at 2.28 Å [MnCl₆ octahedron]", "Cl1": "6 Rb (2 at 3.41 and 4 at 3.51 Å)", "Cl2": "1 Mn at 2.28 Å and 4 Rb (2 at 3.41 and 2 at 3.55 Å)", "Cl3": "1 Mn at 2.28 Å and 3 Rb (1 at 3.28 and 2 at 3.38 Å)"}, "lowest_mixture_of_other_formulas": [{"formula": "Rb2MnCl6", "space_group": "Fm-3m", "share_of_atoms": 0.818, "formation_energy_eV_per_atom": -1.671, "structure_is_from": "the Materials Project"}, {"formula": "RbCl", "space_group": "Pm-3m", "share_of_atoms": 0.182, "formation_energy_eV_per_atom": -2.226, "structure_is_from": "the Materials Project"}], "energy_above_that_mixture_meV_per_atom": 44}, "notes_on_the_results": {"notes": ["Another state ties with parallel spins, which are shown by convention.", "The RbCl in the mixture lies 5 meV per atom below its usual form, which is in space group Fm-3m (COD 9009736).", "The relaxed crystal is itself among the listed phases, one from Alexandria.", "The magnetic order is undecided, since the lowest states are too close to rank with confidence.", "The gap depends on the order: in r²SCAN+U+rVV10 and on the same k-points, another state, with opposed spins and no net moment, has a gap that is 0.17 eV wider.", "Occupations of the d shells' natural orbitals, out of 1 for each spin, with U = 1.7 eV on Mn: Mn, majority 1.00 × 3, 0.65, 0.63 and minority 0.33, 0.31, 0.10, 0.09 × 2.", "The band gap is indirect, from M to A. Both edges of the gap belong to the majority spin. The least direct gap within one spin lies at A."]}, "run_times": {"relaxation_and_ground_state": ["The learned potential PET-OMat, first guess at the structure, which DFT may not use (22 atoms): 8 s on 4 vCPUs (AMD EPYC).", "r²SCAN+U+rVV10 single point, 7 runs (spin-polarised): from 21 s (22 atoms, 8 k-points, light settings) to 32 s (22 atoms, 24 k-points, light settings) on 4 vCPUs (Intel Xeon), summing to 3.1 min.", "r²SCAN+U+rVV10 single point, 5 runs (spin-polarised): from 8 s (22 atoms, 72 k-points) to 26 s (88 atoms, 6 k-points, light settings) on 16 vCPUs, summing to 77 s.", "r²SCAN+U+rVV10 relaxation, 2 runs (22 atoms, spin-polarised): 12 s (45 k-points, 2 steps) and 25 s (16 k-points, 5 steps) on 16 vCPUs (Intel Xeon).", "r²SCAN+U+rVV10 single point with band energies, 3 runs (22 atoms, 72 k-points, spin-polarised): from 13 s (bands at 14 k-points) to 52 s (bands at 46 k-points) on 16 vCPUs, summing to 95 s.", "Together these used 69 vCPU-minutes."]}}